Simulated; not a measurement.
{"material": "amorphous Si₅₅B₃₇Al₈ oxide", "family": "silicate glasses and oxynitrides", "design": {"base": "Si", "second": "Al", "second_percent": 8, "third": "B", "third_percent": 37, "fourth": null, "fourth_percent": 0, "nitrogen": 0}, "nominal_atomic_percent": {"Al": 2.88, "B": 13.33, "O": 63.96, "Si": 19.82}, "method": "One cell of this glass, which learned potentials quenched from the melt and DFT then relaxed. One cell's values scatter about the glass's. Springs kept the hot anions from pairing. So fast a quench leaves more disorder than a real glass has, and the composition may really crystallise or unmix. VASP then calculated the cells in r²SCAN+rVV10 at one k-point, without spin. A cell counts as relaxed if no force is over 0.15 eV/Å. A learned potential proposes how the ions follow a strain or a field, and directions in which it slides are pinned. That can leave one cell's modulus a fifth too high. The moduli are Voigt's averages, an upper bound. Neighbours are counted within 1.32 times the cation's usual distance to its three nearest anions, and their means are over the cations. The mean bond length averages each kind of bond's median. The formation energy is from the elements' crystals and molecules, whose runs had their own cutoff and k-meshes, with no correction. The electrons' responses are plain r²SCAN's. The spectrum is of independent electrons on a finer mesh, with the empty bands raised by HSE06's shift. Tauc's line is fitted where α is 30,000 to 200,000 per cm, and no gap is given where it ends well below the cells' lowest transitions. The index is at 633 nm, from ε∞ in a finite field, with that spectrum's dispersion.", "check_against_measurements": {"summary": "Against measurements on dense films and bulk glasses of oxides and oxynitrides, this method's mean error, and its root-mean-square error in a change, were: density 1% low and 5% (45 cases); Young's modulus 18% low and 21% (29 cases); index 1% high and 3% (34 cases); dielectric constant κ 3% low and 37% (76 cases); Tauc gap 13% low and 23% (31 cases, and 1 with no value). Over amorphous materials of all sorts, they were 1% high and 2% for 50 bond lengths, and 1% high and 13% for 53 coordination numbers. No formation energy or thermal conductivity was compared.", "properties": {"density": {"bar": "met", "least_change_taken_as_resolved": "12%"}, "Young's modulus": {"bar": "missed, with an error in a change of 21% (23% among films), against a bar of 11% and 64% for predicting no change", "least_change_taken_as_resolved": "26%"}, "refractive index": {"bar": "missed, with an error in a change of 4.1% among films, against a bar of 3.5% and 19% for predicting no change", "least_change_taken_as_resolved": "7%"}, "dielectric constant κ": {"bar": "missed, with an error in a change of 37% (45% among films), against a bar of 15% and 90% for predicting no change", "least_change_taken_as_resolved": "45%"}, "Tauc gap": {"bar": "missed, with an error in a change of 23%, against a bar of 9% and 39% for predicting no change", "least_change_taken_as_resolved": "26%"}, "mean bond length": {"bar": "missed, with an error in a change of 2.7% among films, against a bar of 2% and 22% for predicting no change", "least_change_taken_as_resolved": "4%"}, "mean coordination number": {"bar": "missed, with an error in a change of 13% (15% among films), against a bar of 10% and 69% for predicting no change", "least_change_taken_as_resolved": "17%"}}}, "atoms_in_the_cell": {"Al": 2, "B": 14, "O": 64, "Si": 20}, "density_g_per_cm3": 2.246, "youngs_modulus_gpa": 51.659, "mean_coordination": 3.611, "mean_bond_length_angstrom": 1.544, "formation_energy_ev_per_atom": -2.804, "static_dielectric_constant": 4.009, "refractive_index": 1.497, "tauc_gap_ev": 7.903, "bulk_modulus_gpa": 26.057, "shear_modulus_gpa": 22.085, "electronic_dielectric_constant": 2.216, "hse06_gap_between_levels_at_gamma_ev": 7.113, "failures": [], "structure_from_the_learned_potential": {"cubic_cell_side_angstrom": 11.03, "positions_angstrom": {"Al": [[0.357, 2.088, 11.025], [4.67, 0.707, 6.948]], "B": [[6.136, 6.424, 3.621], [2.99, 3.067, 10.004], [9.337, 7.788, 10.715], [6.967, 4.155, 3.276], [8.81, 8.17, 3.907], [5.622, 10.88, 9.389], [6.941, 10.008, 3.509], [7.126, 2.625, 1.344], [9.053, 5.38, 10.278], [9.821, 3.993, 1.137], [1.048, 8.956, 7.824], [10.646, 1.816, 8.406], [8.162, 0.479, 1.862], [9.214, 3.437, 6.489]], "O": [[2.69, 6.047, 3.911], [6.175, 3.625, 4.239], [0.574, 0.499, 5.534], [9.304, 10.568, 5.65], [8.458, 5.448, 9.056], [10.173, 8.719, 0.27], [2.405, 8.764, 7.786], [8.181, 8.164, 10.072], [10.628, 5.811, 4.377], [5.992, 6.785, 4.924], [7.723, 1.444, 1.012], [4.823, 1.396, 3.305], [9.263, 8.065, 5.201], [10.009, 0.831, 7.71], [2.68, 9.768, 10.754], [3.109, 2.845, 8.629], [8.103, 3.474, 7.287], [3.662, 3.395, 4.472], [7.702, 8.899, 3.615], [4.69, 8.219, 0.464], [10.573, 2.883, 1.276], [0.379, 0.083, 10.987], [2.81, 1.303, 6.485], [7.414, 0.141, 2.948], [1.392, 5.963, 6.256], [0.787, 6.516, 2.138], [5.057, 0.795, 8.621], [9.682, 6.485, 10.811], [9.115, 4.216, 10.978], [2.001, 4.12, 2.457], [3.91, 3.893, 10.561], [9.402, 7.489, 2.881], [0.577, 9.346, 9.072], [5.625, 9.957, 3.888], [3.247, 6.204, 1.312], [1.884, 1.737, 3.717], [5.39, 1.776, 5.844], [0.668, 2.438, 7.688], [4.955, 7.692, 7.288], [6.58, 5.603, 7.176], [9.741, 4.937, 2.111], [9.493, 2.321, 5.687], [4.029, 5.59, 6.166], [3.09, 10.705, 4.415], [4.387, 10.096, 6.623], [5.609, 5.715, 0.239], [0.165, 8.874, 6.78], [3.918, 10.327, 1.933], [6.255, 4.047, 9.228], [8.971, 10.601, 9.923], [1.102, 3.745, 4.983], [6.101, 3.109, 0.614], [6.627, 10.077, 8.89], [5.183, 10.665, 10.68], [10.371, 2.149, 9.642], [5.362, 6.981, 2.647], [7.09, 5.505, 3.203], [8.698, 9.021, 7.685], [9.324, 10.843, 1.559], [10.088, 4.496, 6.519], [3.083, 7.96, 5.507], [1.97, 0.469, 8.838], [1.991, 2.52, 10.727], [7.611, 3.302, 2.425]], "Si": [[1.496, 10.39, 9.905], [5.483, 4.207, 10.641], [9.614, 9.123, 6.368], [9.913, 10.312, 0.162], [7.358, 4.626, 8.196], [5.429, 6.402, 6.403], [0.272, 4.997, 5.567], [3.736, 8.681, 6.81], [10.103, 0.869, 6.084], [2.118, 1.803, 7.928], [2.18, 5.748, 2.411], [4.371, 10.863, 3.38], [4.142, 9.738, 0.447], [4.762, 6.762, 1.153], [5.034, 2.519, 4.482], [2.775, 6.373, 5.479], [8.092, 9.482, 9.112], [10.382, 6.195, 2.841], [2.057, 0.771, 5.002], [2.173, 3.319, 3.851]]}}, "structure_relaxed_by_dft": {"cubic_cell_side_angstrom": 10.981, "positions_angstrom": {"Al": [[0.351, 2.05, 0.024], [4.65, 0.738, 6.897]], "B": [[6.176, 6.427, 3.615], [2.966, 3.066, 9.969], [9.296, 7.73, 10.717], [6.964, 4.167, 3.242], [8.746, 8.125, 3.866], [5.609, 10.872, 9.341], [6.886, 9.963, 3.488], [7.113, 2.616, 1.345], [9.004, 5.317, 10.317], [9.777, 3.919, 1.224], [1.029, 8.907, 7.761], [10.563, 1.819, 8.378], [8.131, 0.474, 1.862], [9.157, 3.425, 6.44]], "O": [[2.684, 5.991, 3.884], [6.062, 3.67, 4.122], [0.543, 0.49, 5.52], [9.224, 10.503, 5.617], [8.443, 5.385, 9.078], [10.153, 8.663, 0.291], [2.388, 8.729, 7.73], [8.142, 8.109, 10.066], [10.657, 5.915, 4.383], [6.029, 6.798, 4.915], [7.703, 1.436, 1.002], [4.762, 1.393, 3.261], [9.155, 8.004, 5.174], [9.923, 0.835, 7.678], [2.685, 9.704, 10.662], [3.074, 2.86, 8.585], [8.07, 3.445, 7.271], [3.575, 3.363, 4.448], [7.641, 8.848, 3.555], [4.73, 8.209, 0.441], [10.509, 2.787, 1.332], [0.395, 0.072, 10.941], [2.78, 1.324, 6.432], [7.362, 0.152, 2.94], [1.451, 5.859, 6.258], [0.804, 6.512, 2.09], [5.079, 0.844, 8.557], [9.626, 6.425, 10.855], [9.04, 4.158, 0.05], [1.992, 4.102, 2.384], [3.888, 3.884, 10.533], [9.366, 7.471, 2.836], [0.556, 9.304, 9.009], [5.574, 9.914, 3.881], [3.274, 6.204, 1.302], [1.824, 1.697, 3.648], [5.366, 1.796, 5.781], [0.629, 2.445, 7.644], [4.947, 7.669, 7.268], [6.608, 5.612, 7.175], [9.767, 4.865, 2.202], [9.419, 2.31, 5.635], [4.082, 5.545, 6.122], [3.044, 10.644, 4.393], [4.357, 10.077, 6.596], [5.622, 5.701, 0.231], [0.15, 8.813, 6.715], [3.872, 10.268, 1.914], [6.224, 4.012, 9.196], [8.94, 10.538, 9.898], [1.014, 3.713, 4.881], [6.06, 3.103, 0.656], [6.596, 10.027, 8.87], [5.144, 10.681, 10.63], [10.316, 2.142, 9.625], [5.387, 6.957, 2.636], [7.152, 5.515, 3.213], [8.659, 8.946, 7.668], [9.296, 10.783, 1.578], [10.015, 4.498, 6.448], [3.097, 7.902, 5.469], [1.955, 0.47, 8.768], [1.974, 2.495, 10.686], [7.626, 3.291, 2.421]], "Si": [[1.491, 10.34, 9.834], [5.461, 4.186, 10.611], [9.544, 9.055, 6.329], [9.887, 10.252, 0.182], [7.343, 4.597, 8.187], [5.457, 6.391, 6.383], [0.276, 4.99, 5.531], [3.727, 8.65, 6.77], [10.017, 0.86, 6.049], [2.083, 1.82, 7.876], [2.189, 5.73, 2.374], [4.32, 10.81, 3.359], [4.133, 9.71, 0.427], [4.787, 6.756, 1.143], [4.972, 2.532, 4.424], [2.806, 6.308, 5.451], [8.055, 9.421, 9.09], [10.367, 6.196, 2.831], [2.014, 0.766, 4.966], [2.107, 3.283, 3.776]]}}, "run_times": ["melt and quench on the learned potential PET-MAD-S 1.6 (with VASP's single points, to correct its pressure), 6 runs (97 to 100 atoms): 3,500 to 4,673 s each on 4 vCPUs (Intel Xeon).", "r²SCAN+rVV10 relaxation in VASP, 6 runs (97 to 100 atoms): 203 to 853 s each on 16 vCPUs (AMD EPYC, Intel Xeon).", "r²SCAN response to a field in VASP, 4 runs (97 to 100 atoms): 749 to 1,749 s each on 16 vCPUs (AMD EPYC, Intel Xeon).", "r²SCAN response to a field in VASP (again, by damped steps, as the Born charges had missed their sum rule), 4 runs (97 to 100 atoms): 841 to 2,230 s each on 16 vCPUs (AMD EPYC, Intel Xeon).", "r²SCAN+rVV10 force constants in VASP, 4 runs (97 to 100 atoms): 461 to 845 s each on 16 vCPUs (AMD EPYC, Intel Xeon).", "r²SCAN+rVV10 elastic constants in VASP, 6 runs (97 to 100 atoms): 811 to 1,309 s each on 16 vCPUs (AMD EPYC).", "HSE06 levels in VASP, 4 runs (97 to 100 atoms): 123 to 192 s each on 16 vCPUs (AMD EPYC, Intel Xeon).", "r²SCAN optical spectrum in VASP, 4 runs (97 to 100 atoms): 321 to 651 s each on 16 vCPUs (AMD EPYC, Intel Xeon)."]}